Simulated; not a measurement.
{"formula": "SrBi", "space_group": "P6_3/mmc", "property": "optical response and colour of a metal", "method": {"name": "r²SCAN+rVV10", "program": "dft", "known_error": "In our tests on 21 metals, its reflectance near 633 nm missed the measured one by 4 percentage points in the median, but by 19 to 28 in copper, TiN and AuAl₂, and in an earlier test by 38 in VN."}, "notes": ["The spectrum is that of independent particles, without local fields or spin–orbit coupling. The free electrons' damping isn't calculated, but taken as 0.1 eV. The transitions between bands are smeared by 0.1 eV, and their lifetimes, which would smooth peaks and dips, are left out.", "The lowest plasmon is taken as the first energy at which ε₁ rises through zero with an ε₂ under 2, or under 5 if that zero is sharp. The strongest peak of energy loss can lie far higher."], "caution": "Some of these results are doubtful; see the notes after them.", "values": {"unscreened_plasma_energy_of_free_electrons_eV": 4.36, "least_unscreened_plasma_energy_over_polarisations_eV": 1.22, "polarisation_of_plasmon_and_onset": "along c", "lowest_plasmon_eV": 3.31, "interband_onset_eV": 1.9, "width_of_clear_window_above_plasmon_eV": 0.0, "reflectance_percent": {"450 nm": 44, "550 nm": 41, "633 nm": 36, "650 nm": 43}, "permittivity_at_633_nm": {"ε1": 5.4, "ε2": 1.4}, "dip_in_reflectance": {"wavelength_nm": 620, "reflectance_percent": 33}, "interband_ε2": {"0.5 eV": 0.0, "0.75 eV": 0.04, "1 eV": 0.11, "1.25 eV": 0.15, "1.5 eV": 0.18, "2 eV": 1.8, "3 eV": 4.8, "5 eV": 6.8}, "colour_CIELAB": {"L*": 69, "a*": -4, "b*": -5, "C*": 6}, "sunlight_absorbed_by_an_opaque_piece_percent": 57, "daylight_through_a_10_nm_film_percent": 54, "width_of_hyperbolic_range_eV": 1.46, "absorption_of_a_small_sphere_in_water_um2_per_um3": {"400 to 700 nm": 24, "700 to 1350 nm": 0.66}, "mean_interband_ε2_from_800_to_2500_nm": 0.1}, "structure": {"cell": {"a": 5.17, "c": 6.754}, "sites": [["Sr", "2c", "1/3", "2/3", 0.25], ["Bi", "2a", 0, 0, 0]], "relaxed_in": "r²SCAN+rVV10", "starting_structure": "a calculated one from the Alexandria database"}, "ground_state": {"method": "r²SCAN+rVV10", "program": "dft", "energy_above_hull_meV_per_atom": 6, "magnetic_order": "none"}, "notes_on_the_results": {"notes": ["A reflectance is a flat surface's at normal incidence, and the colour is that of its mirror reflection in daylight. They and ε are means over polarisations. The film is free-standing, and the sunlight is AM1.5G. The sphere is far smaller than the wavelength, and a value for a range is a mean over photon energy. The dip is the lowest clear local minimum from 390 to 750 nm, and its place is only rough.", "The crystal is so anisotropic that the film is calculated from the whole tensor of ε, and not from its mean. The film's value is the daylight that passes through flat grains which are much wider than the wavelength, averaged over all their orientations, for unpolarised light that falls face on. A single crystal 10 nm thick would pass 45 to 68%, depending on its orientation. A film whose grains are far smaller than its thickness would pass 53%, by Bruggeman's effective medium. We haven't tested either model of the grains against a measured film, and grains of a size between them can give a value outside both.", "The free electrons' plasma energy is 4.36 eV (1.2 across c and 7.4 along c). The plasmon is given for light polarised along c, where the crystal conducts best. With the transitions between bands, the lowest plasmon lies at 3.31 eV, where that polarisation's ε₁ rises through zero and ε₂, with the free electrons' part, is 2.0. By axis, the lowest plasmons are: 0.44 eV across c and 3.31 eV along c.", "Up to 8 eV, the mean ε₂ of the transitions between bands has local peaks of 11 at 3.6 eV, 9.9 at 4.6 eV and 5.6 at 6.8 eV. For light polarised along c, the ε₂ of the transitions between bands first reaches 1 at 1.90 eV. It is over 1 at the plasmon, so no clear window, in which it would stay under 1, opens there.", "At 633 nm, by axis, ε is 9.7 + 0.45i across c and −3.2 + 3.3i along c. Depending on the polarisation, it reflects 26% across c and 54% along c, a contrast of 27 points by the unrounded values.", "Between 0.5 and 5 eV, a small sphere of it in water absorbs with its most prominent peak at 2.93 eV, where its cross-section for each volume is 54 μm² per μm³ and ε is −3.1 + 2.0i for the polarisation that absorbs most. By 5 eV that cross-section has risen further, to 70. The sphere's plasmon needs ε₁ near −3.5 and a small ε₂.", "From 0.49 eV to 1.95 eV the crystal is hyperbolic: ε₁ is negative for one polarisation and positive for another, and in both larger in size than ε₂. The loss matters least at 1.36 eV, where ε is 7.6 + 0.23i across c and −23 + 2.3i along c. Its lower end is set by the positive ε₁, and just beyond it ε is 1.1 + 1.3i across c. Its upper end is set by the negative ε₁, and just beyond it ε is −3.2 + 3.4i along c. The next widest such range is from 2.27 to 3.10 eV.", "Its free electrons move almost only along one direction. Such a metal often opens a gap by a Peierls distortion, which needs a larger cell or less symmetry than the relaxation allows."]}, "run_times": {"this_property": ["r²SCAN+rVV10 single point with independent-particle optics (4 atoms, 567 k-points, 52 empty bands): 13 min on 4 vCPUs (AMD EPYC)."]}}